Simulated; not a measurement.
{"formula": "W10Si3B3", "space_group": "Fmm2", "property": "orbital make-up of the electronic states", "method": {"name": "r²SCAN, with Löwdin's projections of the states", "program": "our DFT code", "known_error": "In our tests on 61 crystals, our DFT code and VASP agreed within 0.05 eV on a centre and 1 point on a share nine times in ten, but another choice of orbitals often changes a share by 10 to 60% of itself, and typically moves a centre by 0.1 eV, or by 0.3 for an early metal's d and 0.7 for a metal's p."}, "notes": ["Our DFT code projects the states on free atoms' orbitals, made orthogonal by Löwdin's method, and our own script averages over energy, so counts and shares are approximate.", "A shell's centre is the mean energy of the middle 80% of its filled states, over all its element's atoms, and its marks are the means around their 10% and 90% points. Its count includes its share of the bonds, so a formally empty shell has one too.", "Energies are from the Fermi level, and states are counted down to −17 eV. A shell may have gaps between its marks, so its centre is a mean and needn't be a level. Weight in a distant band can pull a mark far out, and the centre too.", "Densities of states are of both spins, and are converged to about 5%, except beside narrow peaks and in dips. Those at the Fermi level are averaged over about 0.1 eV, so beside a steep edge they take in its tail.", "The rest of the states lies in shells that aren't named, such as most elements' outer s, or in no orbital, as between the atoms. Most metals' empty p shells aren't projected on, so their neighbours' counts and shares take in part of that weight.", "These states are calculated without spin–orbit coupling, which would split W 5d."], "structure": {"cell": {"a": 8.618, "b": 11.075, "c": 8.774}, "sites": [["W", "8c", 0, 0.1411, 0], ["W", "8c", 0, 0.1449, 0.3076], ["W", "8d", 0.243, 0, 0.9073], ["W", "16e", 0.1713, 0.1424, 0.6659], ["Si", "4a", 0, 0, 0.5312], ["Si", "8b", 0.25, 0.25, 0.4142], ["B", "4a", 0, 0, 0.7907], ["B", "8d", 0.1239, 0, 0.1578]], "relaxed_in": "r²SCAN", "starting_structure": "a calculated one from the Alexandria database"}, "values": {"filled_shells": {"W 5d": {"electrons_per_atom": 5.0, "centre_eV": -3.76, "lower_mark_eV": -7.5, "upper_mark_eV": -0.9}, "Si 3p": {"electrons_per_atom": 2.8, "centre_eV": -5.24, "lower_mark_eV": -8.1, "upper_mark_eV": -2.8}, "B 2p": {"electrons_per_atom": 2.6, "centre_eV": -5.14, "lower_mark_eV": -8.5, "upper_mark_eV": -2.4}}, "states_at_the_fermi_level_per_eV_per_atom": 0.51, "mean_states_per_eV_per_atom_in_ranges_from_the_fermi_level": {"−1.5 to 0 eV": 0.38, "−0.3 to 0 eV": 0.47, "0 to 0.3 eV": 0.55, "0 to 1.5 eV": 0.64}, "shares_at_the_fermi_level_percent": {"W 5d": 87, "B 2p": 4, "Si 3p": 3, "the rest": 6}, "states_at_the_fermi_level_per_eV_per_atom_of_its_element": {"W 5d": 0.71, "Si 3p": 0.089, "B 2p": 0.11}}, "ground_state": {"method": "r²SCAN", "program": "our DFT code", "energy_above_hull_meV_per_atom": 64, "magnetic_order": "none"}, "notes_on_the_results": {"notes": ["Within 1.5 eV of the Fermi level the density of states, per eV and atom and averaged over about 0.1 eV, is highest (0.86) at +1.40 eV. Within 1.5 eV of the Fermi level it is lowest (0.17) at the lower end of that range."]}, "run_times": {"this_property": ["Our DFT code, r²SCAN single point with density of states (16 atoms, 7×7×7 k-mesh, 12×12×12 k-mesh for the density of states): 56 s on 16 vCPUs (AMD EPYC)."]}}